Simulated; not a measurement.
{"series": "Ta(CO)4*, on the clean faces of conductors", "what_changes": "the face", "about": "These values are gathered from the members' own records, and the series may have further members that aren't given here. A pair of members is compared in the methods that have both. The methods disagree on it if two put it in opposite orders, each by more than any stated margin, and it's otherwise too close to tell if one is within that margin. Signs are counted likewise. A percentage is null where the mean size is within the margin. Agreement between methods doesn't show that they're right.", "quantities": [{"quantity": "the energy of Ta(solid) + 4 CH4(g) + 4 H2O(g) → Ta(CO)4* + 12 H2(g), in eV", "methods_and_checks": ["Plane-wave PAW DFT. rev-vdW-DF2 made the structures and vibrations, from starts that learned potentials proposed, and r²SCAN+rVV10, optB88-vdW and RPBE are single points on those structures. optB88-vdW is close kin to rev-vdW-DF2, so their agreement shows little, and RPBE has no dispersion, so it binds large fragments too weakly. A star marks what is adsorbed. Each fragment is alone in its cell on a clean face, where a film that grows is crowded and rough. Energies are electronic, with no zero-point energy unless they say so. Against 9 binding energies of H, O and small molecules on Ru, Rh and Ir, derived from measurements, the mean absolute error was 0.33 eV (29% of the mean size) in rev-vdW-DF2, 0.49 (43%) in r²SCAN+rVV10, 0.33 (29%) in optB88-vdW and 0.29 (25%) in RPBE. In rev-vdW-DF2, all of them were too strong. RPBE's error is mostly that of NH₃ and two alkanes, which it binds too weakly or not at all. In rev-vdW-DF2, 7 differences between them of over 0.2 eV (0.61 on average) were 25% off, and 100% had the right sign. So rev-vdW-DF2 missed our pass mark (0.2 eV and 25%, with differences under 50% off and 85% right in sign). Trends between faces are barely tested. No measured case had a halogen, a precursor or a large ligand, or was on Mo or a compound. In all 26 whole reactions that were checked against tabulated enthalpies (of metal halides, carbonyls and RuO₄), all four methods put the way from the gaseous precursor to the film too far uphill, by a mean 1.6 to 1.9 eV a molecule (47% to 57% of the mean size). Their spread doesn't show this error, and how it's shared among the steps is unknown."], "members": [{"member": "Al₃Ta(110)", "rev-vdW-DF2": 6.12, "r²SCAN+rVV10": 7.15, "optB88-vdW": 5.71, "RPBE": 7.51}, {"member": "TaSi₂(10-12)", "note": "It moves an atom of the slab by 1.29 Å, so it doesn't simply lie on the face as that was cut.", "rev-vdW-DF2": 5.98, "r²SCAN+rVV10": 7.01, "optB88-vdW": 5.64, "RPBE": 7.61}, {"member": "ε-TaN(10-11)", "rev-vdW-DF2": 3.54, "r²SCAN+rVV10": 4.23, "optB88-vdW": 3.08, "RPBE": 5.55}], "agreement": {"margin": 0.05, "all methods but RPBE": {"on_each_member's_sign": {"agree": 3, "disagree": 0}, "on_each_pair's_order": {"agree": 3, "disagree": 0}}, "all methods": {"on_each_member's_sign": {"agree": 3, "disagree": 0}, "on_each_pair's_order": {"agree": 2, "disagree": 1}}, "r²SCAN+rVV10 against rev-vdW-DF2": {"on_each_member's_sign": {"agree": 3, "disagree": 0}, "on_each_pair's_order": {"agree": 3, "disagree": 0}, "mean_difference": 0.917, "mean_absolute_difference_as_percent_of_the_mean_size": 17.6, "mean_absolute_difference_in_changes_between_members_as_percent_of_their_mean_size": 13.2}, "optB88-vdW against rev-vdW-DF2": {"on_each_member's_sign": {"agree": 3, "disagree": 0}, "on_each_pair's_order": {"agree": 3, "disagree": 0}, "mean_difference": -0.403, "mean_absolute_difference_as_percent_of_the_mean_size": 7.7, "mean_absolute_difference_in_changes_between_members_as_percent_of_their_mean_size": 4.7}, "RPBE against rev-vdW-DF2": {"on_each_member's_sign": {"agree": 3, "disagree": 0}, "on_each_pair's_order": {"agree": 2, "disagree": 1}, "mean_difference": 1.68, "mean_absolute_difference_as_percent_of_the_mean_size": 32.2, "mean_absolute_difference_in_changes_between_members_as_percent_of_their_mean_size": 24.0}}}]}